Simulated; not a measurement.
{"formula": "SrCu2Ag3", "space_group": "P6/mmm", "property": "relaxed structure and formation energy", "method": {"name": "r²SCAN", "program": "dft", "known_error": "On alloys and other crystals with few anions or none in our tests, it missed measured formation enthalpies by 0.05 eV per atom and volumes by 1.5% on average. Its competing phases and elements may have used any of our builds. Put on one zero, their energies agreed within 0.13 meV per atom in nine of ten, but about one magnetic run in fifty ended in another state."}, "notes": ["A learned potential took the relaxation's first steps, and DFT finished it. No distortion of lower symmetry was looked for, except any that an order of spins or orbitals brings, so the crystal may be unstable against one.", "The hull is built from a list of measured and predicted phases of these elements, in the same method. Most of those were relaxed by a learned potential and then loosely by DFT, which in a few left the potential's cell as it was.", "In our tests the cohesive energies of 22 transition metals missed by 0.4 eV per atom on average, and a compound carries its elements' errors in proportion.", "The states at the Fermi level are averaged over about 0.1 eV.", "The formation energy is relative to fcc Sr (ferromagnetic in r²SCAN, unlike the real metal; the moments lower that metal by about 8 meV per Sr atom), fcc Cu and fcc Ag.", "Our list of phases has no other structure of this formula, so none was compared."], "structure": {"cell": {"a": 5.638, "c": 4.208}, "sites": [["Sr", "1a", 0, 0, 0], ["Cu", "2c", "1/3", "2/3", 0], ["Ag", "3g", 0.5, 0, 0.5]], "relaxed_in": "r²SCAN", "before_relaxation": {"source": "a calculated one from the Open Quantum Materials Database", "space_group": "P6/mmm", "cell": {"a": 5.651, "c": 4.312}, "sites": [["Sr", "1a", 0, 0, 0], ["Cu", "2c", "1/3", "2/3", 0], ["Ag", "3g", 0.5, 0, 0.5]]}}, "values": {"formation_energy_eV_per_atom": -0.083, "energy_above_hull_meV_per_atom": 73, "cohesive_energy_eV_per_atom": 3.12, "band_gap_eV": 0.0, "states_at_fermi_level_per_eV_per_atom": 0.4, "unenhanced_sommerfeld_coefficient_mJ_per_K2_per_mol_of_atoms": 0.94, "density_g_per_cm3": 7.72, "volume_Å3_per_atom": 19.31, "magnetic_order": "none", "dimensions_of_bonding": 3, "is_polar": false, "nearest_neighbours_Å": {"Cu–Ag": 2.66, "Sr–Cu": 3.26}, "neighbours": {"Sr": "6 Cu at 3.26 Å, 12 Ag at 3.52 Å and 2 Sr at 4.21 Å", "Cu": "6 Ag at 2.66 Å, 3 Sr at 3.26 Å and 3 Cu at 3.26 Å", "Ag": "4 Cu at 2.66 Å, 4 Ag at 2.82 Å and 4 Sr at 3.52 Å [icosahedron]"}, "lowest_mixture_of_other_formulas": [{"formula": "SrAg5", "space_group": "P6/mmm", "share_of_atoms": 0.333, "formation_energy_eV_per_atom": -0.181, "structure_is_from": "the Materials Project"}, {"formula": "SrAg2", "space_group": "Imma", "share_of_atoms": 0.333, "formation_energy_eV_per_atom": -0.287, "structure_is_from": "the Materials Project"}, {"formula": "Cu", "share_of_atoms": 0.333}], "energy_above_that_mixture_meV_per_atom": 73}, "notes_on_the_results": {"notes": ["No lower state came from starting with parallel spins."]}, "run_times": {"relaxation_and_ground_state": ["The learned potential PET-MAD, first guess at the structure, which DFT may not use (6 atoms): 16 s on 4 vCPUs (AMD EPYC).", "r²SCAN single point, 5 runs (6 atoms): from 6 s (324 k-points, light settings) to 11 s (972 k-points) on 4 vCPUs (AMD EPYC), summing to 43 s.", "r²SCAN relaxation (6 atoms, 441 k-points, 6 steps): 11 s on 4 vCPUs (AMD EPYC).", "r²SCAN relaxation (6 atoms, 972 k-points, 5 steps): 21 s on 16 vCPUs (AMD EPYC).", "r²SCAN single point with band energies (6 atoms, 490 k-points, bands at 171 k-points): 14 s on 4 vCPUs (AMD EPYC).", "Together these used 11 vCPU-minutes."]}}